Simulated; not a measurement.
{"formula": "BaSrCa4", "space_group": "F-43m", "property": "plasma frequency and Fermi velocity", "method": {"name": "r²SCAN", "program": "The DFT code and BoltzTraP2 26.3.1", "known_error": "In our tests on 28 metals, its plasma frequencies missed the measured ones by 13% in the median and were mostly too high, most of all in the magnets Fe and FeSn, at 1.7 and 2.6 times the measured."}, "notes": ["BoltzTraP2 interpolated the bands from 165 irreducible k-points. The sums over the Fermi surface are at 300 K, without spin–orbit coupling. The plasma frequency is Drude's, unscreened. All electrons are taken to have one mean free path λ, which isn't calculated. Correlations that make electrons heavier are left out.", "These are the figures of the magnetic order that is given, and can change much with that order."], "caution": "The crystal's structure or ground state is in some doubt; see the notes after the results.", "structure": {"cell": {"a": 10.719}, "sites": [["Ba", "4a", 0, 0, 0], ["Sr", "4c", 0.25, 0.25, 0.25], ["Ca", "16e", 0.6247, 0.6247, 0.6247]], "relaxed_in": "r²SCAN", "starting_structure": "a calculated one from the Alexandria database"}, "values": {"plasma_frequency_eV": 0.93, "rms_fermi_velocity_1e5_m_per_s": 2.19, "resistivity_times_mean_free_path_1e-16_ohm_m2": 150}, "ground_state": {"method": "r²SCAN", "program": "dft", "energy_above_hull_meV_per_atom": 0, "magnetic_order": "ferrimagnetic"}, "notes_on_the_results": {"notes": ["The mean plasma frequency is 0.80 eV for the spin of the positive moments and 0.47 eV for the spin of the negative moments, which add in squares. In these sums the two spins have 0.23 and 0.13 states per eV and atom, with root-mean-square velocities of 2.37 and 1.83 × 10⁵ m/s. With one relaxation time, the current's spin polarisation is 49%, in favour of the spin of the positive moments.", "The remaining notes are on the crystal's structure and ground state.", "DFT often gives a metal weak moments that the real one lacks, so this one's may not be real."]}, "run_times": {"this_property": ["r²SCAN single point with band energies, 2 runs (6 atoms, 7×7×7 k-mesh, spin-polarised): 36 s (bands at 16 k-points) and 44 s (bands at 35 k-points) on 4 vCPUs (AMD EPYC).", "r²SCAN single point with band energies, 5 runs (6 atoms, 7×7×7 k-mesh, spin-polarised): from 18 s (bands at 72 k-points) to 35 s (bands at 320 k-points) on 16 vCPUs (AMD EPYC), summing to 2.3 min.", "BoltzTraP2, band interpolation and Boltzmann transport, 4 runs (6 atoms): from 4 s (11 bands, 16 irreducible k-points) to 5 s (12 bands, 165 irreducible k-points) on 4 vCPUs (Intel Xeon), summing to 18 s.", "Together these used 43 vCPU-minutes."]}}